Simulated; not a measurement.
{"formula": "Ba3CaTi2O8", "space_group": "P-3m1", "property": "infrared spectrum", "method": {"name": "r²SCAN, from the harmonic vibrations at Γ and the Born charges", "program": "dft", "known_error": "In our tests of r²SCAN on 200 measured infrared and Raman lines of 41 crystals, half of the frequencies were within 1.6% and nine in ten within 7%, soft ones worst, but no intensity was compared with a measurement."}, "notes": ["By symmetry, the optical modes are 5A1g + 6Eg, seen in Raman spectra alone; 6A2u + 7Eu, seen in infrared spectra alone; and A1u + A2g, seen in neither.", "Only a few kinds of bond are examined in naming a mode's motion, so it may also stretch others.", "The lines are at their harmonic, transverse frequencies, and a negative one is imaginary. Stability away from Γ wasn't calculated. Intensities are areas, averaged over directions and for a mole of the formula as it's written. A relative one has the largest as 100, and is null where symmetry forbids the line. Brackets give the direction of the field that is absorbed. Only the main shares of the kinetic energy are given.", "The remaining notes are on the crystal's structure and ground state.", "In a wide-gap oxide of Ti, V, Nb, Ta, Mo or W, the gap in r²SCAN is typically 0 to 15% below the measured edge of absorption, by our tests."], "caution": "Some of these results are doubtful; see the notes after them.", "structure": {"cell": {"a": 5.973, "c": 7.56}, "sites": [["Ba", "1a", 0, 0, 0], ["Ba", "2d", "1/3", "2/3", 0.3462], ["Ca", "1b", 0, 0, 0.5], ["Ti", "2d", "1/3", "2/3", 0.79], ["O", "2d", "1/3", "2/3", 0.0252], ["O", "6i", 0.1717, 0.8283, 0.6937]], "relaxed_in": "r²SCAN", "starting_structure": "a calculated one from the Alexandria database"}, "values": {"infrared_active_lines": 13, "strongest_line_cm-1": null, "as_calculated_for_the_unstable_structure": {"strongest_line_cm-1": 695, "its_intensity_km_per_mol": 4124, "total_intensity_km_per_mol": 11227, "highest_polar_longitudinal_frequency_cm-1": 896, "lines": [{"frequency_cm-1": -79, "symmetry": "Eu (⊥ c)", "relative_intensity": 6, "raman_active": false, "kinetic_energy": "O 71%, Ba 28%"}, {"frequency_cm-1": -31, "symmetry": "A2g", "relative_intensity": null, "raman_active": false, "kinetic_energy": "O 100%", "motion": "turns TiO₄ groups"}, {"frequency_cm-1": 49, "symmetry": "Eg", "relative_intensity": null, "raman_active": true, "kinetic_energy": "O 93%", "motion": "turns TiO₄ groups"}, {"frequency_cm-1": 71, "symmetry": "A1u", "relative_intensity": null, "raman_active": false, "kinetic_energy": "O 100%", "motion": "turns TiO₄ groups"}, {"frequency_cm-1": 76, "symmetry": "Eg", "relative_intensity": null, "raman_active": true, "kinetic_energy": "Ba 96%"}, {"frequency_cm-1": 77, "symmetry": "Eu (⊥ c)", "relative_intensity": 13, "raman_active": false, "kinetic_energy": "Ba 73%, O 21%"}, {"frequency_cm-1": 92, "symmetry": "A2u (∥ c)", "relative_intensity": 2, "raman_active": false, "kinetic_energy": "Ba 90%"}, {"frequency_cm-1": 96, "symmetry": "Eu (⊥ c)", "relative_intensity": 12, "raman_active": false, "kinetic_energy": "O 56%, Ba 34%"}, {"frequency_cm-1": 103, "symmetry": "A1g", "relative_intensity": null, "raman_active": true, "kinetic_energy": "Ba 91%"}, {"frequency_cm-1": 148, "symmetry": "Eg", "relative_intensity": null, "raman_active": true, "kinetic_energy": "O 72%, Ti 27%", "motion": "shifts TiO₄ groups"}, {"frequency_cm-1": 159, "symmetry": "A2u (∥ c)", "relative_intensity": 13, "raman_active": false, "kinetic_energy": "Ba 43%, O 34%"}, {"frequency_cm-1": 231, "symmetry": "A1g", "relative_intensity": null, "raman_active": true, "kinetic_energy": "O 54%, Ti 41%", "motion": "shifts TiO₄ groups"}, {"frequency_cm-1": 240, "symmetry": "Eu (⊥ c)", "relative_intensity": 12, "raman_active": false, "kinetic_energy": "Ca 53%, O 43%"}, {"frequency_cm-1": 289, "symmetry": "Eg", "relative_intensity": null, "raman_active": true, "kinetic_energy": "O 96%", "motion": "bends TiO₄ groups"}, {"frequency_cm-1": 292, "symmetry": "Eu (⊥ c)", "relative_intensity": 11, "raman_active": false, "kinetic_energy": "O 76%, Ca 22%", "motion": "bends TiO₄ groups"}, {"frequency_cm-1": 294, "symmetry": "A2u (∥ c)", "relative_intensity": 17, "raman_active": false, "kinetic_energy": "Ca 77%"}, {"frequency_cm-1": 336, "symmetry": "Eu (⊥ c)", "relative_intensity": 0, "raman_active": false, "kinetic_energy": "O 44%, Ti 39%, Ca 16%", "motion": "bends TiO₄ groups"}, {"frequency_cm-1": 345, "symmetry": "Eg", "relative_intensity": null, "raman_active": true, "kinetic_energy": "O 68%, Ti 31%", "motion": "bends TiO₄ groups"}, {"frequency_cm-1": 362, "symmetry": "A2u (∥ c)", "relative_intensity": 6, "raman_active": false, "kinetic_energy": "O 62%, Ti 35%", "motion": "bends TiO₄ groups"}, {"frequency_cm-1": 395, "symmetry": "A1g", "relative_intensity": null, "raman_active": true, "kinetic_energy": "O 77%, Ti 19%", "motion": "bends TiO₄ groups"}, {"frequency_cm-1": 694, "symmetry": "Eg", "relative_intensity": null, "raman_active": true, "kinetic_energy": "O 69%, Ti 30%", "motion": "stretches Ti–O antisymmetrically"}, {"frequency_cm-1": 695, "symmetry": "Eu (⊥ c)", "relative_intensity": 100, "raman_active": false, "kinetic_energy": "O 69%, Ti 31%", "motion": "stretches Ti–O antisymmetrically"}, {"frequency_cm-1": 750, "symmetry": "A2u (∥ c)", "relative_intensity": 63, "raman_active": false, "kinetic_energy": "O 75%, Ti 25%", "motion": "stretches Ti–O antisymmetrically"}, {"frequency_cm-1": 769, "symmetry": "A1g", "relative_intensity": null, "raman_active": true, "kinetic_energy": "O 69%, Ti 31%", "motion": "stretches Ti–O antisymmetrically"}, {"frequency_cm-1": 814, "symmetry": "A1g", "relative_intensity": null, "raman_active": true, "kinetic_energy": "O 97%", "motion": "stretches Ti–O symmetrically"}, {"frequency_cm-1": 817, "symmetry": "A2u (∥ c)", "relative_intensity": 18, "raman_active": false, "kinetic_energy": "O 93%", "motion": "stretches Ti–O"}]}}, "ground_state": {"method": "r²SCAN", "program": "dft", "energy_above_hull_meV_per_atom": 9, "magnetic_order": "none"}, "notes_on_the_results": {"notes": ["No line or strength counts as a value, since the structure is unstable.", "The Born charges, as means over directions and each element's atoms, are 2.75 for Ba, 2.88 for Ca, 3.40 for Ti and −2.24 for O. A line's dipole needn't follow from the mean Born charges, since their principal values run from −4.21 to −1.24 for O.", "An imaginary frequency means that in r²SCAN the crystal would distort along that vibration. Moving the atoms along the vibration at 79i cm⁻¹ would lower the space group to Cm or C2, or further, depending on how its components are combined."]}, "run_times": {"this_property": ["r²SCAN DFPT Γ-point phonons, permittivity and Born charges with their ground state (14 atoms, 36 k-points, further k-points of its own for the field's response): 25 s on 16 vCPUs (AMD EPYC)."]}}